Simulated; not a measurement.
{"formula": "SrBiO2Br", "space_group": "Cmcm", "property": "electronic permittivity and Born charges", "method": {"name": "HSE06 perturbation theory, with the ions held, on the structure from r²SCAN", "program": "dft", "known_error": "In our tests of HSE06 on 19 crystals without moments, the electronic permittivity was typically 2% from the measured one, and at worst 35% too low."}, "notes": ["Those differ slightly, which adds to the error of any difference between the runs, and can by itself fail a check.", "The indices and the reflectance, at normal incidence, hold well below the gap and above the vibrations, and the polarisability is by Clausius and Mossotti's relation. A single permittivity is a mean over directions, and the single index and the reflectance follow from the mean electronic permittivity. The principal indices are listed lowest first, and the birefringence is their spread.", "Tensors have x along a and y in the plane of a and b, and a Born tensor is that of the atom at its site's listed position, with a row for each direction of the field.", "The structure's stability wasn't tested in HSE06.", "The values leave out spin–orbit coupling.", "The remaining notes are on the crystal's structure and ground state.", "With spin–orbit coupling a gap in r²SCAN is usually too narrow, so it needn't be nearer the real one than the gap without."], "caution": "Some of these results are doubtful; see the notes after them.", "values": {"electronic_permittivity": 3.98, "refractive_index": 1.99, "principal_refractive_indices": [1.931, 1.97, 2.081], "birefringence": 0.15, "reflectance_below_the_gap": 0.11, "electronic_polarisability_Å3_per_formula_unit": 12.6, "electronic_permittivity_tensor": [[3.88, 0, 0], [0, 3.73, 0], [0, 0, 4.33]], "born_charges_e": [{"site": "Sr", "mean": 2.69, "tensor": [[3.14, 0, 0], [0, 2.43, 0], [0, 0, 2.51]]}, {"site": "Bi", "mean": 3.58, "tensor": [[3.06, 0, 0], [0, 2.7, 0], [0, 0, 4.98]]}, {"site": "O", "mean": -2.4, "tensor": [[-2.36, 0, 0], [0, -1.86, 0.41], [0, 1.05, -2.99]]}, {"site": "Br", "mean": -1.47, "tensor": [[-1.48, 0, 0], [0, -1.41, 0], [0, 0, -1.52]]}]}, "structure": {"cell": {"a": 5.8, "b": 12.925, "c": 5.674}, "sites": [["Sr", "4c", 0, 0.1029, 0.25], ["Bi", "4c", 0, 0.4217, 0.25], ["O", "8e", 0.268, 0, 0], ["Br", "4c", 0, 0.7555, 0.25]], "relaxed_in": "r²SCAN", "starting_structure": "a measured one from the Crystallography Open Database"}, "ground_state": {"method": "r²SCAN", "program": "dft", "energy_above_hull_meV_per_atom": 0, "magnetic_order": "none"}, "notes_on_the_results": {"notes": ["The field's k-mesh was a little too coarse. So HSE06's response is corrected by two thirds of the change that r²SCAN shows from that mesh to a converged one, since HSE06's electronic permittivity changed by about that share in our tests. Uncorrected, the mean electronic permittivity is 3.94.", "The remaining notes are on the crystal's structure and ground state.", "Without spin–orbit coupling, a wide gap in r²SCAN of an oxide of Bi is typically within about 10% of the measured edge of absorption."]}, "run_times": {"this_property": ["HSE06 single point (10 atoms, 16 k-points): 10 s on 16 vCPUs (AMD EPYC).", "HSE06 DFPT permittivity and Born charges with their ground state (10 atoms, 16 k-points): 6.9 min on 16 vCPUs (AMD EPYC).", "r²SCAN DFPT permittivity and Born charges with their ground state (10 atoms, 16 k-points): 68 s on 4 vCPUs (AMD EPYC).", "r²SCAN DFPT permittivity and Born charges with their ground state (10 atoms, 48 k-points, further k-points of its own for the field's response): 11 s on 16 vCPUs (AMD EPYC).", "Together these used 2.0 vCPU-hours."]}}